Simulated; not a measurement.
{"formula": "CaPdSn", "space_group": "P-62m", "property": "plasma frequency and Fermi velocity", "method": {"name": "r²SCAN", "program": "The DFT code and BoltzTraP2 26.3.1", "known_error": "In our tests on 28 metals, its plasma frequencies missed the measured ones by 13% in the median and were mostly too high, most of all in the magnets Fe and FeSn, at 1.7 and 2.6 times the measured."}, "notes": ["BoltzTraP2 interpolated the bands from 3720 irreducible k-points. The sums over the Fermi surface are at 300 K, without spin–orbit coupling. The plasma frequency is Drude's, unscreened. All electrons are taken to have one mean free path λ, which isn't calculated. Correlations that make electrons heavier are left out."], "caution": "The crystal's structure or ground state is in some doubt; see the notes after the results.", "structure": {"cell": {"a": 7.415, "c": 4.22}, "sites": [["Ca", "3f", 0.409, 0, 0], ["Pd", "1a", 0, 0, 0], ["Pd", "2d", "1/3", "2/3", 0.5], ["Sn", "3g", 0.7473, 0, 0.5]], "relaxed_in": "r²SCAN", "starting_structure": "a calculated one from the Open Quantum Materials Database"}, "values": {"plasma_frequency_eV": 4.01, "rms_fermi_velocity_1e5_m_per_s": 5.83, "resistivity_times_mean_free_path_1e-16_ohm_m2": 19.8, "lowest_plasma_frequency_eV": 3.66, "highest_plasma_frequency_eV": 4.17, "resistivity_times_mean_free_path_along_best_axis_1e-16_ohm_m2": 18.9, "resistivity_times_mean_free_path_along_worst_axis_1e-16_ohm_m2": 21.7}, "ground_state": {"method": "r²SCAN", "program": "dft", "energy_above_hull_meV_per_atom": 38, "magnetic_order": "none"}, "notes_on_the_results": {"notes": ["The plasma frequency is 4.17 eV in the ab plane and 3.66 along c, with a root mean square of 4.01. On their own k-mesh, these sums have 0.40 states per eV and atom at the Fermi level.", "The resistivity times λ is 18.9 × 10⁻¹⁶ Ω m² in the ab plane and 21.7 along c, with a harmonic mean of 19.8.", "The remaining notes are on the crystal's structure and ground state.", "The crystal lies 38 meV per atom above another structure of this formula, one from the Materials Project in space group Pnma."]}, "run_times": {"this_property": ["r²SCAN single point with band energies (9 atoms, 270 k-points, bands at 48 k-points): 27 s on 4 vCPUs (AMD EPYC).", "r²SCAN single point with band energies, 12 runs (9 atoms, 270 k-points): from 13 s (bands at 108 k-points) to 48 s (bands at 1,240 k-points) on 16 vCPUs (AMD EPYC), summing to 6.7 min.", "BoltzTraP2, band interpolation and Boltzmann transport, 5 runs (9 atoms, 6 bands): from 6 s (252 irreducible k-points) to 20 s (1,430 irreducible k-points) on 4 vCPUs (AMD EPYC), summing to 49 s.", "BoltzTraP2, band interpolation and Boltzmann transport (9 atoms, 6 bands, 3,720 irreducible k-points): 85 s on 32 vCPUs (Intel Xeon).", "Together these used 2.6 vCPU-hours."]}}